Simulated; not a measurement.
{"formula": "Ba2Mn(HPO4)2(H2PO4)2", "space_group": "P2_1/c", "property": "a calculation that gave no result", "of": {"calculation": "magnetocrystalline anisotropy", "settings": {"functional": "r2SCAN", "self-consistent": false}}, "method": {"name": "magnetocrystalline anisotropy, for the crystal as relaxed in r²SCAN+U (U = 1.7 eV on Mn)", "program": "dft"}, "notes": ["The remaining notes are on the crystal's structure and ground state.", "In our tests on oxides of divalent Mn or Ni, the gap in r²SCAN with a U was mostly too narrow, by up to 1.8 eV.", "r²SCAN+U can choose the wrong magnetic order, or give one to a crystal that really has none."], "caution": "The crystal's structure or ground state is in some doubt; see the notes after the results.", "structure": {"cell": {"a": 5.417, "b": 10.125, "c": 12.181, "beta": 99.88}, "sites": [["Ba", "4e", 0.133, 0.1498, 0.3226], ["Mn", "2a", 0, 0, 0], ["H", "4e", 0.2997, 0.5385, 0.0702], ["H", "4e", 0.3828, 0.6778, 0.7547], ["H", "4e", 0.4244, 0.1791, 0.0584], ["P", "4e", 0.2389, 0.7, 0.9477], ["P", "4e", 0.4194, 0.0116, 0.8069], ["O", "4e", 0.0784, 0.7168, 0.5106], ["O", "4e", 0.1603, 0.6953, 0.8225], ["O", "4e", 0.1824, 0.0106, 0.8573], ["O", "4e", 0.2386, 0.5514, 0.9872], ["O", "4e", 0.3504, 0.0501, 0.1195], ["O", "4e", 0.3801, 0.5584, 0.1937], ["O", "4e", 0.4746, 0.1627, 0.7868], ["O", "4e", 0.4745, 0.2382, 0.5212]], "relaxed_in": "r²SCAN+U (U = 1.7 eV on Mn)", "starting_structure": "a measured one from the Crystallography Open Database"}, "ground_state": {"method": "r²SCAN+U", "program": "dft", "energy_above_hull_meV_per_atom": 0, "magnetic_order": "ferromagnetic", "kind_of_order_is_decided_in_this_method": false}, "notes_on_the_results": {"notes": ["The anisotropy is not settled, since second variation comes out unstable, and self-consistent runs alone aren't made for an order of so low a symmetry. The finest k-mesh has 20 points, with a smearing of 0.05 eV. An unstable response may be the method's fault, or the calculated collinear order may be no minimum.", "The remaining notes are on the crystal's structure and ground state.", "The magnetic order is undecided, since the lowest states are too close to rank with confidence.", "The gap depends on the order: in r²SCAN+U and on the same k-points, another state, with opposed spins and no net moment, has a gap that is 0.12 eV wider."]}, "run_times": {"this_calculation": ["r²SCAN single point with force-theorem magnetic anisotropy, stopped by an error, 3 runs (58 atoms, 20 k-points, spin-polarised): 2.0 to 2.8 min each on 16 vCPUs (AMD EPYC), summing to 6.9 min.", "r²SCAN single point (58 atoms, 20 k-points, spin-polarised): 62 s on 16 vCPUs (AMD EPYC).", "pymatgen, Ewald sums of magnetic dipoles: 1 s on 4 vCPUs (AMD EPYC).", "Together these used 2.1 vCPU-hours."]}}